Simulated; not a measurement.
{"material": "amorphous SiO₂/largely crystalline HfO₂ with an oxide layer of Sr, at 10.9×10¹⁴ cations/cm²", "family": "thinner and thicker dipole layers between amorphous silica and largely crystalline hafnia", "design": {"dopant": "Sr", "codopant": null, "share": 50, "cations": 12}, "added_cations_1e14_per_cm2": {"Sr": 10.88}, "method": "Learned potentials made this structure. NEP89 quenched the two films, and PET-MAD relaxed them, and then, with every mass set to 25 u, melted the middle of the stack at 5000 K, held it at 3200 K for 4.5 ps, cooled it to 1400 K in 9 ps and then to 100 K, and relaxed it. r²SCAN at 500 eV (PAW, Γ point, dipole correction) then relaxed it for up to 12 steps, towards 0.12 eV/Å. Atoms tagged 0 stayed where the potentials put them, and those tagged 2 moved as one body. The undoped stacks' and crystalline oxides' values were calculated beforehand in the DFT code, with the same PAW files. A threshold shift is the vacuum step of a blank, which is the same stack with a layer of HfO₂, less this stack's. The blank's layer has as many cations as this one. What HSE06 adds to the blank is taken from a blank with eight. No cell was tested for whether bonds still join the silica to the hafnia.", "check_against_measurements": "At this dose the method failed its check. With La, Al and Y, mean shifts from the blank were 0.37 V off, where predicting no shift gives 0.29, though the three came out in the measured order. From the stack with no layer, which wasn't the check's zero, they were 0.20 V off. The measured values were interpolated or scaled from other doses, and the other elements and quantities are unchecked at this one. Measured with Sr alone, in other stacks: the most negative of five caps of unknown dose (Kirsch et al., Applied Physics Letters, 2008), whose shifts were 0.25 to 0.6 V in size (Sivasubramani et al., VLSI Symposium 2007).", "limits": "There is no silicon channel, gate metal or fixed charge, and the layer was put at the interface by hand. The potentials have no explicit long-range electrostatics. PET-MAD's energies favour large dipoles more than r²SCAN's do, so it probably exaggerates differences between layers. The slab's free faces can set its gap. The melt's height is fixed by an assumed volume for each oxide, which the added thickness mostly repeats.", "note": "This is one small glass. Its step scatters from glass to glass by 0.6 to 1.2 V, depending on the layer, so only the mean of many is a prediction. A state's shares are as the DFT code divides it among the atoms, and another division would give other shares.", "zero_of_the_shifts": "The blank only adds HfO₂ to HfO₂, which should shift nothing, yet its vacuum step lies 0.41 ± 0.05 V from that of the stack with no layer, for an unknown cause. So the zero of these shifts is unsure by about that much, and those from the blank were mostly more negative than the measured ones.", "threshold_shift_of_all_cells_V": {"mean": -1.608, "standard_error": 0.092, "cells": 128, "mean_from_the_stack_with_no_layer": -1.198}, "r2SCAN": {"vacuum_step_hafnia_less_silica_eV": -0.398, "slab_gap_eV": 3.829, "highest_filled_state_shares": {"O": 0.93, "Si": 0.0, "Hf": 0.03, "Sr": 0.04}, "lowest_empty_state_shares": {"O": 0.62, "Si": 0.08, "Hf": 0.06, "Sr": 0.25}, "threshold_shift_V": -1.648, "largest_force_left_eV_per_angstrom": 0.115, "dopants": {"Sr": {"effective_coordination_number": 5.02, "oxygen_bond_angstrom": 2.533, "share_of_its_oxygens_on_Si": 0.4, "share_of_its_oxygens_on_Hf": 0.65}}, "Si_O_Si_bridges": 43, "oxygens_on_one_Si": 11, "O_O_bonds": 0}, "structure_from_the_learned_potentials": {"cell_angstrom": [10.5, 10.5, 30.0], "elements": "O O O O Si O O Si O O O Si O O Si O O Si O O O O O O O O O O Si O Si O Si O O Si O Si O O O O Si O Si O O Si O O Si Si Si O O Si O O O O O Si Si O Si Si O Si Si Si O O O O O O O O O O Hf Hf Hf Hf Hf O Hf O O Hf Hf O O O O O O O O Hf O O O Hf Hf O Hf O O Hf Hf O Hf O O Hf O O O O O O Hf O O Hf Hf Hf O O Hf Hf Hf O Hf O O O O O O O O O O Sr O Sr O Sr Sr O O O Sr Sr O O Sr O Sr Sr Sr O Sr Sr O O", "tags": "010000101011000010001100101101100111011101101010101010001111111000110110212121212221211122121222221122121221111222212111122112112111222211111221111111111111111111111111", "positions_angstrom": [[1.927, 1.31, 7.465], [3.884, 4.996, 13.332], [3.949, 4.829, 5.694], [0.362, 1.265, 5.344], [1.901, 1.433, 5.832], [4.692, 8.739, 5.21], [1.709, 4.914, 15.176], [2.369, 4.428, 5.824], [9.923, 7.432, 9.833], [0.579, 6.617, 7.268], [8.868, 3.788, 10.463], [4.623, 5.666, 12.076], [9.398, 4.539, 7.045], [5.057, 4.369, 7.895], [8.849, 8.543, 5.89], [2.846, 0.21, 5.318], [2.955, 9.22, 10.905], [0.757, 1.27, 8.582], [10.086, 7.746, 5.168], [2.122, 8.178, 5.689], [10.174, 4.614, 16.925], [0.482, 2.004, 14.434], [7.41, 8.107, 5.257], [7.438, 3.297, 8.27], [4.795, 2.517, 9.712], [5.612, 6.641, 6.504], [4.586, 7.92, 9.376], [0.164, 2.957, 12.061], [5.364, 5.053, 6.464], [8.941, 9.569, 12.191], [2.044, 0.023, 10.877], [6.166, 9.104, 7.328], [8.04, 3.655, 6.793], [0.946, 0.015, 12.05], [0.264, 4.973, 9.345], [8.55, 7.55, 8.951], [9.86, 1.13, 7.777], [0.134, 5.108, 15.44], [3.196, 1.168, 11.119], [1.173, 0.019, 9.513], [2.357, 2.89, 5.27], [7.491, 8.426, 9.724], [7.806, 4.452, 9.424], [6.804, 4.389, 5.983], [10.471, 9.271, 12.543], [1.598, 4.3, 7.28], [3.924, 7.18, 11.865], [5.981, 8.136, 6.02], [0.639, 7.848, 12.018], [1.528, 5.65, 5.069], [4.785, 1.131, 10.542], [9.491, 1.085, 6.19], [5.033, 4.096, 9.527], [8.904, 10.156, 5.738], [3.611, 9.394, 7.516], [0.962, 7.053, 5.75], [0.267, 9.179, 14.132], [8.432, 2.198, 13.271], [8.08, 5.938, 8.852], [0.536, 2.513, 9.649], [6.445, 4.436, 10.237], [0.574, 6.762, 10.744], [3.354, 7.741, 10.437], [8.875, 8.168, 7.464], [4.966, 9.235, 8.407], [0.256, 5.11, 7.783], [2.038, 6.93, 10.002], [0.032, 3.892, 10.642], [3.306, 9.262, 5.916], [9.908, 2.78, 13.554], [5.11, 10.487, 9.416], [8.444, 2.309, 5.97], [2.554, 6.497, 24.869], [0.061, 8.627, 17.021], [2.55, 1.248, 24.872], [5.828, 0.142, 16.474], [6.051, 8.937, 24.927], [2.505, 0.481, 16.723], [4.299, 1.288, 22.917], [2.598, 0.155, 21.293], [9.552, 5.126, 23.397], [4.302, 2.541, 24.502], [0.803, 7.79, 24.499], [9.338, 8.708, 15.418], [7.8, 7.79, 24.499], [8.618, 10.481, 16.031], [9.759, 7.862, 18.671], [6.047, 5.247, 21.296], [7.801, 1.29, 22.917], [0.802, 2.54, 24.5], [7.857, 6.057, 20.561], [2.552, 8.938, 24.931], [8.486, 6.286, 18.506], [0.803, 4.011, 23.111], [0.798, 1.289, 22.915], [2.552, 3.689, 24.929], [9.55, 6.494, 24.869], [7.799, 6.54, 22.914], [4.727, 2.654, 20.556], [0.724, 0.404, 20.661], [6.05, 6.497, 24.869], [9.552, 3.686, 24.922], [3.594, 3.279, 17.928], [2.554, 10.376, 23.402], [5.3, 3.754, 19.1], [6.051, 1.248, 24.872], [6.052, 5.126, 23.398], [6.05, 2.454, 17.73], [4.587, 5.666, 18.994], [7.667, 9.468, 20.451], [4.18, 1.451, 16.982], [7.801, 9.263, 23.111], [6.052, 10.377, 23.402], [9.552, 8.934, 24.923], [6.052, 3.688, 24.926], [8.188, 4.371, 17.498], [4.3, 6.538, 22.912], [4.254, 0.225, 18.8], [7.475, 0.833, 19.582], [0.465, 1.976, 19.599], [6.351, 7.714, 20.366], [4.301, 4.011, 23.112], [4.301, 7.788, 24.499], [6.861, 5.061, 16.246], [8.632, 2.4, 17.304], [7.802, 2.541, 24.5], [7.424, 0.81, 17.6], [1.404, 7.242, 20.909], [4.302, 9.261, 23.113], [2.55, 5.57, 21.2], [4.607, 6.669, 20.717], [4.424, 0.734, 20.656], [9.553, 10.376, 23.4], [0.806, 9.262, 23.113], [2.552, 5.126, 23.399], [7.801, 4.013, 23.11], [9.714, 4.244, 14.318], [9.393, 5.02, 21.271], [8.052, 9.156, 18.434], [9.037, 7.835, 20.631], [0.803, 6.547, 19.202], [9.552, 1.244, 24.872], [0.801, 6.537, 22.915], [3.136, 8.02, 20.398], [7.573, 7.992, 14.835], [6.66, 8.428, 11.82], [4.128, 4.931, 10.623], [2.579, 2.886, 13.544], [3.819, 7.384, 16.099], [6.051, 8.028, 16.75], [8.541, 2.58, 20.884], [9.375, 0.002, 21.306], [6.156, 6.066, 12.349], [5.869, 0.918, 11.724], [2.629, 8.845, 17.85], [0.249, 1.229, 16.65], [4.366, 2.338, 15.143], [10.095, 6.618, 15.122], [2.232, 7.163, 14.21], [0.721, 9.146, 19.706], [8.476, 1.225, 11.048], [7.771, 5.712, 14.079], [4.194, 4.894, 15.985], [0.409, 5.335, 11.563], [6.42, 1.272, 14.305], [1.599, 4.184, 19.221], [5.984, 10.22, 21.341], [7.362, 4.207, 19.36]]}, "structure_after_r2SCAN": {"cell_angstrom": [10.5, 10.5, 30.0], "elements": "O O O O Si O O Si O O O Si O O Si O O Si O O O O O O O O O O Si O Si O Si O O Si O Si O O O O Si O Si O O Si O O Si Si Si O O Si O O O O O Si Si O Si Si O Si Si Si O O O O O O O O O O Hf Hf Hf Hf Hf O Hf O O Hf Hf O O O O O O O O Hf O O O Hf Hf O Hf O O Hf Hf O Hf O O Hf O O O O O O Hf O O Hf Hf Hf O O Hf Hf Hf O Hf O O O O O O O O O O Sr O Sr O Sr Sr O O O Sr Sr O O Sr O Sr Sr Sr O Sr Sr O O", "tags": "010000101011000010001100101101100111011101101010101010001111111000110110212121212221211122121222221122121221111222212111122112112111222211111221111111111111111111111111", "positions_angstrom": [[1.927, 1.31, 7.465], [3.701, 4.76, 13.129], [3.949, 4.829, 5.694], [0.362, 1.265, 5.344], [1.901, 1.433, 5.832], [4.692, 8.739, 5.21], [1.484, 4.442, 15.007], [2.369, 4.428, 5.824], [9.902, 7.368, 9.806], [0.579, 6.617, 7.268], [8.874, 3.826, 10.453], [4.446, 5.536, 11.946], [9.398, 4.539, 7.045], [5.057, 4.369, 7.895], [8.849, 8.543, 5.89], [2.846, 0.21, 5.318], [2.928, 9.135, 10.601], [0.757, 1.27, 8.582], [10.086, 7.746, 5.168], [2.122, 8.178, 5.689], [9.91, 3.806, 16.607], [0.296, 1.542, 14.18], [7.41, 8.107, 5.257], [7.438, 3.297, 8.27], [4.651, 2.454, 9.642], [5.612, 6.641, 6.504], [4.631, 7.853, 9.296], [0.144, 2.66, 11.857], [5.364, 5.053, 6.464], [9.001, 9.237, 12.167], [1.992, -0.124, 10.852], [6.166, 9.104, 7.328], [8.04, 3.655, 6.793], [1.043, -0.3, 12.121], [0.204, 5.07, 9.352], [8.52, 7.567, 8.977], [9.86, 1.13, 7.777], [-0.103, 4.531, 15.232], [3.104, 1.058, 11.072], [0.99, 0.048, 9.588], [2.357, 2.89, 5.27], [7.549, 8.548, 9.772], [7.758, 4.437, 9.453], [6.804, 4.389, 5.983], [10.535, 8.943, 12.49], [1.598, 4.3, 7.28], [3.775, 7.07, 11.76], [5.981, 8.136, 6.02], [0.729, 7.589, 11.852], [1.528, 5.65, 5.069], [4.692, 1.093, 10.513], [9.491, 1.085, 6.19], [4.986, 4.015, 9.486], [8.904, 10.156, 5.738], [3.611, 9.394, 7.516], [0.962, 7.053, 5.75], [0.252, 8.664, 14.071], [8.33, 1.774, 12.878], [7.936, 5.969, 8.914], [0.627, 2.64, 9.458], [6.392, 4.259, 10.25], [0.608, 6.524, 10.538], [3.333, 7.624, 10.28], [8.875, 8.168, 7.464], [4.966, 9.235, 8.407], [0.256, 5.11, 7.783], [2.052, 6.802, 9.768], [0.036, 3.767, 10.595], [3.306, 9.262, 5.916], [9.781, 2.329, 13.252], [5.133, 10.482, 9.392], [8.444, 2.309, 5.97], [2.122, 5.525, 24.37], [-0.272, 8.074, 16.782], [2.118, 0.276, 24.373], [5.55, -0.387, 15.897], [5.62, 7.966, 24.429], [2.216, -0.253, 16.273], [3.867, 0.316, 22.419], [2.202, -0.739, 20.779], [9.121, 4.154, 22.899], [3.87, 1.569, 24.003], [0.371, 6.818, 24.0], [9.136, 8.126, 15.104], [7.369, 6.818, 24.0], [8.357, 9.841, 15.714], [9.383, 7.02, 18.241], [5.592, 4.283, 20.77], [7.369, 0.318, 22.418], [0.37, 1.568, 24.001], [7.447, 5.167, 20.088], [2.121, 7.966, 24.432], [8.084, 5.458, 18.012], [0.372, 3.04, 22.612], [0.366, 0.317, 22.417], [2.12, 2.717, 24.43], [9.119, 5.522, 24.371], [7.367, 5.568, 22.416], [4.529, 1.688, 20.186], [0.308, -0.489, 20.23], [5.618, 5.525, 24.371], [9.12, 2.714, 24.424], [3.216, 2.417, 17.684], [2.122, 9.404, 22.904], [4.954, 2.925, 18.792], [5.62, 0.276, 24.373], [5.62, 4.154, 22.9], [5.727, 1.747, 17.329], [4.22, 4.824, 18.492], [7.239, 8.565, 19.972], [3.838, 0.759, 16.557], [7.37, 8.291, 22.613], [5.62, 9.405, 22.903], [9.121, 7.962, 24.424], [5.621, 2.716, 24.427], [7.884, 3.579, 17.071], [3.868, 5.566, 22.414], [4.006, -0.643, 18.283], [7.031, -0.043, 19.165], [0.097, 1.025, 19.084], [5.955, 6.788, 19.937], [3.87, 3.039, 22.613], [3.87, 6.816, 24.001], [6.695, 3.955, 15.573], [8.35, 1.638, 17.05], [7.37, 1.569, 24.001], [7.089, 0.094, 17.2], [0.997, 6.343, 20.451], [3.87, 8.289, 22.614], [2.145, 4.645, 20.702], [4.2, 5.786, 20.242], [4.047, -0.179, 20.171], [9.122, 9.404, 22.901], [0.374, 8.29, 22.614], [2.12, 4.154, 22.9], [7.37, 3.041, 22.612], [9.574, 3.797, 13.981], [8.983, 4.097, 20.782], [7.62, 8.291, 17.959], [8.616, 6.945, 20.157], [0.375, 5.664, 18.745], [9.12, 0.272, 24.373], [0.369, 5.565, 22.416], [2.74, 7.126, 19.951], [7.386, 7.45, 14.372], [6.662, 8.182, 12.001], [4.029, 4.894, 10.455], [2.364, 2.576, 13.288], [3.554, 6.821, 15.822], [5.711, 7.674, 16.217], [8.105, 1.67, 20.417], [8.943, -0.911, 20.814], [5.975, 5.904, 12.203], [5.751, 0.908, 11.696], [2.264, 8.148, 17.492], [-0.01, 0.555, 16.305], [3.992, 1.924, 14.889], [9.773, 6.032, 15.061], [2.039, 6.633, 13.942], [0.335, 8.198, 19.384], [8.196, 0.609, 10.762], [7.612, 5.147, 13.699], [3.875, 4.357, 15.888], [0.592, 5.119, 11.509], [6.258, 1.462, 14.212], [1.141, 3.302, 18.775], [5.54, 9.248, 20.856], [7.014, 3.391, 18.916]]}, "run_times": ["melt and quench of 2 cells with the learned potential PET-MAD, 64 runs (168 atoms): 3,206 to 5,577 s each on 4 vCPUs (AMD EPYC, Intel Xeon).", "r²SCAN relaxation, 128 runs (168 atoms): 98 to 1,326 s each on 16 vCPUs (AMD EPYC, Intel Xeon).", "HSE06 single point, 4 runs (168 atoms): 426 to 1,154 s each on 16 vCPUs (AMD EPYC, Intel Xeon)."]}